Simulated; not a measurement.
{"formula": "NbNi5Pt2", "space_group": "Pbam", "property": "magnetic ground state among collinear orders", "method": {"name": "r²SCAN", "program": "dft", "known_error": "On metals of V to Ni other than oxides and halides in our tests, it told rightly whether a magnet has a net moment or is an antiferromagnet in 82 of 96, made strong magnets' net moments 14% too large on average, and gave moments to 13 of 22 that have no magnetic order. Its competing phases and elements may have used any of our builds. Put on one zero, their energies agreed within 0.13 meV per atom in nine of ten, but about one magnetic run in fifty ended in another state."}, "notes": ["The moments are spins alone, and a site's is that within a sphere whose radius is about 0.4 of its atom's shortest bond.", "A label such as Ni1 counts that element's sites, in the structure's order.", "The values with spin–orbit coupling rest on a further run, with no atom moved and the spins started along c. All the others leave it out.", "Moments that are too large can reverse the polarisation's sign, as they do in iron.", "In our tests r²SCAN made most magnetic metals' net moments too large, a few by over half. A weak moment can be several times too large, and even a large one may not be real."], "caution": "Some of these results are doubtful; see the notes after them.", "structure": {"cell": {"a": 5.218, "b": 10.413, "c": 3.71}, "sites": [["Nb", "2a", 0, 0, 0], ["Ni", "2c", 0, 0.5, 0], ["Ni", "4g", 0.0144, 0.2495, 0], ["Ni", "4h", 0.247, 0.8741, 0.5], ["Pt", "4h", 0.2369, 0.6286, 0.5]], "relaxed_in": "r²SCAN", "starting_structure": "a calculated one from the Alexandria database"}, "values": {"magnetic_order": "ferromagnetic", "kind_of_order_is_decided_in_this_method": true, "net_moment_μB_per_formula_unit": 2.02, "magnetisation_T": 0.23, "site_moments_μB": {"Nb": -0.09, "Ni1": 0.32, "Ni2": 0.64, "Ni3": 0.26, "Pt": 0.11}, "spin_polarisation_at_fermi_level_percent": -44, "with_spin_orbit": {"sizes_of_spin_moments_μB": {"Ni": {"from": 0.24, "to": 0.61}}, "net_spin_moment_μB_per_formula_unit": 1.89}, "without_it_on_the_same_k_points": {"sizes_of_spin_moments_μB": {"Ni": {"from": 0.27, "to": 0.64}}, "net_spin_moment_μB_per_formula_unit": 2.02}, "list_of_orders": [{"order": "parallel spins", "energy_meV_per_magnetic_atom": 0}, {"order": "spins opposed in none of the Ni2–Ni2 pairs at 2.61 Å, 1/3 of the Ni3–Ni3 pairs at 3.67 Å, none of the Ni2–Ni2 pairs at 3.71 Å and all at 5.20 Å (0.2 to 0.6 μB on only 4/5 of the Ni)", "energy_meV_per_magnetic_atom": 9.9}, {"order": "spins opposed in none of the Ni2–Ni2 pairs at 2.61 Å, all at 3.71 Å and none at 5.20 Å (0.6 μB on only 2/5 of the Ni)", "energy_meV_per_magnetic_atom": 14.2}]}, "ground_state": {"method": "r²SCAN", "program": "dft", "energy_above_hull_meV_per_atom": 71}, "notes_on_the_results": {"notes": ["By their coarse meshes of k-points, the list's energies can be several meV off.", "The polarisation is averaged over about 0.1 eV, and is negative since it favours the minority spin.", "This is the lowest state found from 27 collinear starts. The list's distances and energies, per magnetic atom, are from rougher runs with fewer k-points, on the structure relaxed from parallel spins. With the two compared states relaxed and with the full k-points, the best other state (spins opposed in none of the Ni2–Ni2 pairs at 2.61 Å, none at 3.71 Å and all at 5.20 Å) lies 9.4 meV per magnetic atom higher. The list leaves out further states, from +14.2 up. The atoms that count as magnetic here are 3/5 of the Ni."]}}